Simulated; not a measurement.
{"formula": "Zr4Co4Si7", "space_group": "I4/mmm", "property": "electric field gradients and quadrupole couplings", "method": {"name": "r²SCAN", "program": "dft", "known_error": "In our tests on 74 crystals, 83 quadrupole couplings of various elements lay typically 10% from the measured ones, and within 25% four times in five, though small ones can be far off."}, "notes": ["The gradients are for atoms at rest. Vzz is the tensor's principal value of largest size. A coupling is the size of eQVzz/h, for the isotope's tabulated quadrupole moment Q (Stone, IAEA, INDC(NDS)-0833, 2021). A site's number counts its element's sites in the structure's order.", "The remaining notes are on the crystal's structure and ground state.", "r²SCAN puts the magnetic metals Cr, Fe and Co too low in energy beside many of their compounds, so one that has been made can seem unstable, most of all where that element is among its competing phases."], "caution": "Some of these results are doubtful; see the notes after them.", "structure": {"cell": {"a": 12.879, "c": 5.041}, "sites": [["Zr", "8h", 0.3621, 0.3621, 0], ["Zr", "8i", 0.1976, 0, 0], ["Co", "16k", 0.1473, 0.6473, 0.25], ["Si", "4e", 0, 0, 0.249], ["Si", "8h", 0.2116, 0.2116, 0], ["Si", "8i", 0.4082, 0, 0], ["Si", "8j", 0.1952, 0.5, 0]], "relaxed_in": "r²SCAN", "starting_structure": "a calculated one from the Materials Project"}, "values": {"sites": {"Zr1": {"Vzz_1e21_V_per_m2": 1.15, "asymmetry": 0.82, "isotope": "91Zr", "quadrupole_coupling_size_MHz": 4.89, "highest_NQR_line_MHz": 1.33}, "Zr2": {"Vzz_1e21_V_per_m2": 2.5, "asymmetry": 0.7, "isotope": "91Zr", "quadrupole_coupling_size_MHz": 10.6, "highest_NQR_line_MHz": 2.96}, "Co": {"Vzz_1e21_V_per_m2": 2.76, "asymmetry": 0.95, "Vzz_axis": "towards a neighbouring Co", "isotope": "59Co", "quadrupole_coupling_size_MHz": 28.0, "highest_NQR_line_MHz": 5.42}, "Si1": {"Vzz_1e21_V_per_m2": 3.91, "asymmetry": 0.0}, "Si2": {"Vzz_1e21_V_per_m2": 2.31, "asymmetry": 0.77}, "Si3": {"Vzz_1e21_V_per_m2": 4.82, "asymmetry": 0.35}, "Si4": {"Vzz_1e21_V_per_m2": -3.69, "asymmetry": 0.46}}}, "ground_state": {"method": "r²SCAN", "program": "dft", "energy_above_hull_meV_per_atom": 10, "magnetic_order": "none"}, "notes_on_the_results": {"notes": ["By Löwdin's projections, Co's d orbitals hold 8.02 electrons, and dxy + dx²−y² − (dxz + dyz)/2 − dz² is +0.15, with z along the axis of Vzz. These counts move charge from anions to cations, so they compare only between sites with like neighbours, and to about 0.03 electron. A positive imbalance makes Vzz more positive, but uneven p orbitals, which aren't counted, often outweigh it.", "At Zr1, Zr2, Si1, Si2, Si3 and Si4, a coarser mesh of k-points may change the gradient by up to a quarter, or by 0.04 × 10²¹ V/m² where it is small.", "Where the asymmetry is near 1, Vzz's sign and axis say little."]}, "run_times": {"this_property": ["r²SCAN single point with electric field gradients, 2 runs (30 atoms): 11 s (160 k-points) and 18 s (320 k-points) on 16 vCPUs (AMD EPYC).", "r²SCAN single point (30 atoms, 320 k-points): 34 s on 16 vCPUs (AMD EPYC).", "Together these used 17 vCPU-minutes."]}}